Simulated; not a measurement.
{"formula": "CaInP", "space_group": "P4/nmm", "property": "orbital make-up of the electronic states", "method": {"name": "r²SCAN+rVV10, with Löwdin's projections of the states", "program": "our DFT code", "known_error": "In our tests on 61 crystals, our DFT code and VASP agreed within 0.05 eV on a centre and 1 point on a share nine times in ten, but another choice of orbitals often changes a share by 10 to 60% of itself, and typically moves a centre by 0.1 eV, or by 0.3 for an early metal's d and 0.7 for a metal's p."}, "notes": ["Our DFT code projects the states on free atoms' orbitals, made orthogonal by Löwdin's method, and our own script averages over energy, so counts and shares are approximate.", "A shell's centre is the mean energy of the middle 80% of its filled states, over all its element's atoms, and its marks are the means around their 10% and 90% points. Its count includes its share of the bonds, so a formally empty shell has one too.", "Energies are from the Fermi level, and states are counted down to −17 eV. A shell may have gaps between its marks, so its centre is a mean and needn't be a level. Weight in a distant band can pull a mark far out, and the centre too.", "Densities of states are of both spins, and are converged to about 5%, except beside narrow peaks and in dips. Those at the Fermi level are averaged over about 0.1 eV, so beside a steep edge they take in its tail.", "The rest of the states lies in shells that aren't named, such as most elements' outer s, or in no orbital, as between the atoms. Most metals' empty p shells aren't projected on, so their neighbours' counts and shares take in part of that weight.", "The empty d shell of Ca is projected on for the shares, and not for the counts.", "The d shell of Ca is wide enough to take in part of the neighbours' states, so its weight at the Fermi level can be too high.", "These states are calculated without spin–orbit coupling, which would split In 5p."], "values": {"filled_shells": {"In 5s": {"electrons_per_atom": 1.2, "centre_eV": -5.22, "lower_mark_eV": -9.3, "upper_mark_eV": -1.6}, "In 5p": {"electrons_per_atom": 1.9, "centre_eV": null, "lower_mark_eV": null, "upper_mark_eV": -0.7}, "P 3p": {"electrons_per_atom": 4.5, "centre_eV": -1.56, "lower_mark_eV": -3.4, "upper_mark_eV": -0.6}}, "states_at_the_fermi_level_per_eV_per_atom": 0.25, "mean_states_per_eV_per_atom_in_ranges_from_the_fermi_level": {"−1.5 to 0 eV": 0.77, "−0.3 to 0 eV": 0.28, "0 to 0.3 eV": 0.19, "0 to 1.5 eV": 0.16}, "shares_at_the_fermi_level_percent": {"P 3p": 50, "In 5p": 28, "Ca 3d": 10, "In 5s": 8, "the rest": 4}, "states_at_the_fermi_level_per_eV_per_atom_of_its_element": {"Ca 3d": 0.077, "In 5s": 0.061, "In 5p": 0.21, "P 3p": 0.37}}, "structure": {"origin_choice": 2, "cell": {"a": 4.102, "c": 9.056}, "sites": [["Ca", "2c", 0.25, 0.25, 0.1538], ["In", "2c", 0.25, 0.25, 0.564], ["P", "2c", 0.25, 0.25, 0.8345]], "relaxed_in": "r²SCAN+rVV10", "starting_structure": "a calculated one, made by putting other elements into a structure from the Materials Project or the Crystallography Open Database and relaxing it with the learned potential PET-OMat"}, "ground_state": {"method": "r²SCAN+rVV10", "program": "our DFT code", "energy_above_hull_meV_per_atom": 46, "magnetic_order": "none"}, "notes_on_the_results": {"notes": ["Part of In 5p lies far down, among the s bands, which pull its lower mark down to −8.4 eV, and can pull its centre too, which comes out at −3.05 eV, so neither is given as a value.", "Within 1.5 eV of the Fermi level the density of states, per eV and atom and averaged over about 0.1 eV, is highest (1.31) at −1.10 eV. It stays above half of that from −1.83 to −0.63 eV, which reaches beyond those 1.5 eV. Within 1.5 eV of the Fermi level it is lowest (0.15) at +1.10 eV."]}, "run_times": {"this_property": ["Our DFT code, r²SCAN+rVV10 single point with density of states, 2 runs (6 atoms, 324 k-points, 2,048-point k-mesh for the density of states): 11 s each on 16 vCPUs (AMD EPYC).", "Of these, the runs added for the analysis of the shells (methods run: r²SCAN+rVV10) used 2.9 vCPU-minutes.", "Of these, the runs added for the analysis of the Fermi level (methods run: r²SCAN+rVV10) used 2.9 vCPU-minutes.", "A calculation may also rest on runs that weren't added for it."]}}